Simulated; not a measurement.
{"formula": "Zr4C2TeSe", "space_group": "P-6m2", "property": "surface energy and work function", "of": {"face": "(1 0 -1 0)", "terminations": ["Te (out of Zr2Te), with 2 Zr (out of Zr2Se) at 1.02 Å and 2 C at 2.03 Å beneath it as cut", "Se (out of Zr2Se), with 2 Zr (out of Zr2Te) at 1.02 Å and 2 C at 2.03 Å beneath it as cut"]}, "method": {"name": "r²SCAN on a slab", "program": "dft", "known_error": "In our r²SCAN tests, work functions were 0.2 eV too low on average and up to 0.7 (37 faces of 16 crystals), and five elements' mean surface energies within 21% of measurement; compounds' are untested."}, "notes": ["The surface stress is rough: in our test on one face of a metal, it went from 0.8 to 1.9 N/m with the mesh and the thickness.", "The cut isn't flat, but goes round some atoms.", "The cut breaks 26.4 Zr–Zr (3.13 to 3.52 Å), 8.8 Zr–C (2.35 to 2.36 Å), 4.4 Zr–Se (2.81 Å) and 4.4 Zr–Te (2.96 Å) bonds per nm², for the two new faces together.", "The slab's two sides differ, so its energy and stress are their means, and any pair of numbers is in the order of the terminations.", "The slab is bare and stoichiometric. A learned potential (PET-OMat) chose its cut and starting positions, from which r²SCAN relaxed it, with its middle held. A reconstruction may have been missed, and no other thickness was tried.", "The values leave out spin–orbit coupling."], "structure": {"cell": {"a": 3.522, "c": 12.927}, "sites": [["Zr", "2g", 0, 0, 0.3503], ["Zr", "2h", "1/3", "2/3", 0.1666], ["C", "2i", "2/3", "1/3", 0.2594], ["Te", "1a", 0, 0, 0], ["Se", "1d", "1/3", "2/3", 0.5]], "relaxed_in": "r²SCAN", "starting_structure": "a calculated one from the Open Quantum Materials Database", "slab": {"atoms": 32, "thickness_A": 12.2, "surface_cell": {"a": 3.52, "b": 12.93, "gamma": 90.0}}}, "values": {"mean_surface_energy_J_per_m2": 1.61, "work_function_eV": [3.67, 3.56], "mean_tensile_surface_stress_averaged_over_directions_N_per_m": 2.0, "outer_atoms_move_out_from_slab_middle_A": [{"Te": 0.35}, {"Se": 0.08}]}, "ground_state": {"method": "r²SCAN", "program": "dft", "energy_above_hull_meV_per_atom": 5, "magnetic_order": "none"}, "run_times": {"this_property": ["The learned potential PET-OMat, first guess at the structure, which DFT may not use (8 atoms): 12 s on 4 vCPUs (AMD EPYC).", "The learned potential PET-OMat, screening and relaxations of candidate slabs, 3 runs (at most 112 atoms): from 67 s (1 face) to 3.4 min (13 faces) on 16 vCPUs (AMD EPYC), summing to 5.7 min.", "r²SCAN relaxation in a fixed cell, 3 runs (cell with vacuum): from 33 s (16 atoms, 66 k-points, 5 steps) to 1.9 min (32 atoms, 33 k-points, 6 steps) on 16 vCPUs (Intel Xeon), summing to 3.7 min.", "r²SCAN single point, 4 runs: from 37 s (16 atoms, 144 k-points, cell with vacuum) to 2.9 min (32 atoms, 80 k-points, cell with vacuum) on 16 vCPUs (Intel Xeon), summing to 5.5 min.", "r²SCAN single point, 2 runs (8 atoms, 1,760 k-points): 2.1 to 3.3 min each on 4 vCPUs (Intel Xeon).", "Together these used 4.4 vCPU-hours.", "These runs were for 3 cuts of its faces together."]}}